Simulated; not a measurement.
{"formula": "Sc2ZrZnC", "space_group": "P4/mmm", "property": "optical response and colour of a metal", "method": {"name": "r²SCAN", "program": "dft", "known_error": "In our tests on 21 metals, its reflectance near 633 nm missed the measured one by 4 percentage points in the median, but by 19 to 28 in copper, TiN and AuAl₂, and in an earlier test by 38 in VN."}, "notes": ["The spectrum is that of independent particles, without local fields or spin–orbit coupling. The free electrons' damping isn't calculated, but taken as 0.1 eV. The transitions between bands are smeared by 0.1 eV, and their lifetimes, which would smooth peaks and dips, are left out.", "A reflectance is a flat surface's at normal incidence, and the colour is that of its mirror reflection in daylight. They and ε are means over polarisations. The film is free-standing and has that mean ε, and the sunlight is AM1.5G. The sphere is far smaller than the wavelength, and a value for a range is a mean over photon energy. The dip is the lowest clear local minimum from 390 to 750 nm, and its place is only rough.", "The lowest plasmon is taken as the first energy at which ε₁ rises through zero with an ε₂ under 2, or under 5 if that zero is sharp. The strongest peak of energy loss can lie far higher. Over 8 eV ε₁ often grazes zero, so the plasmon can be many eV wide, and another zero could have counted. Its energy hasn't been tested against measurement."], "values": {"unscreened_plasma_energy_of_free_electrons_eV": 1.96, "least_unscreened_plasma_energy_over_polarisations_eV": 1.87, "polarisation_of_plasmon_and_onset": "along c", "lowest_plasmon_eV": 15.28, "interband_onset_eV": null, "reflectance_percent": {"450 nm": 53, "550 nm": 48, "633 nm": 40, "650 nm": 41}, "permittivity_at_633_nm": {"ε1": 9.8, "ε2": 12}, "dip_in_reflectance": {"wavelength_nm": 630, "reflectance_percent": 40}, "interband_ε2": {"0.5 eV": 22, "0.75 eV": 19, "1 eV": 18, "1.25 eV": 15, "1.5 eV": 16, "2 eV": 12, "3 eV": 12, "5 eV": 9.4}, "colour_CIELAB": {"L*": 74, "a*": -6, "b*": -6, "C*": 9}, "sunlight_absorbed_by_an_opaque_piece_percent": 53, "daylight_through_a_10_nm_film_percent": 24, "width_of_hyperbolic_range_eV": 0.0, "absorption_of_a_small_sphere_in_water_um2_per_um3": {"400 to 700 nm": 13, "700 to 1350 nm": 5.1}, "mean_interband_ε2_from_800_to_2500_nm": 18}, "structure": {"cell": {"a": 4.456, "c": 4.55}, "sites": [["Sc", "2e", 0, 0.5, 0.5], ["Zr", "1a", 0, 0, 0], ["Zn", "1c", 0.5, 0.5, 0], ["C", "1b", 0, 0, 0.5]], "relaxed_in": "r²SCAN", "starting_structure": "a calculated one from the Alexandria database"}, "ground_state": {"method": "r²SCAN", "program": "dft", "energy_above_hull_meV_per_atom": 65, "magnetic_order": "none"}, "notes_on_the_results": {"notes": ["The free electrons' plasma energy is 1.96 eV (1.9 across c and 2.1 along c). The plasmon is given for light polarised along c, where the crystal conducts best. That polarisation's ε₁ first rises through zero at 0.40 eV, but with an ε₂ of 27 that is too damped to count as a plasmon. The lowest zero that is sharp, or has little loss, is the plasmon at 15.28 eV.", "Up to 8 eV, the mean ε₂ of the transitions between bands has local peaks of 25 at 2.5 eV and 14 at 5.4 eV. For light polarised along c, the ε₂ of the transitions between bands is already over 1 at 0.3 eV, the lowest energy that is looked at, so no onset is given. A clear window, in which it stays under 1 just above the plasmon, is looked for only where the plasmon lies under 5 eV.", "At 633 nm, depending on the polarisation, it reflects 39% across c and 43% along c, a contrast of 4 points.", "Between 0.5 and 5 eV, a small sphere of it in water absorbs with its most prominent peak at 4.01 eV, where its cross-section for each volume is 55 μm² per μm³ and ε is −1.4 + 6.2i for the polarisation that absorbs most. The sphere's plasmon needs ε₁ near −3.5 and a small ε₂.", "From 3.07 eV to 3.77 eV, ε₁ is negative for one polarisation and positive for another, and that is the widest of several such stretches. But to count as hyperbolic it has to be larger in size than ε₂ in both, and no such range is 0.05 eV wide. Within that stretch it comes nearest at 3.44 eV, where ε is −1.2 + 10i across c and 3.6 + 9.0i along c."]}, "run_times": {"this_property": ["r²SCAN single point with independent-particle optics (5 atoms, 640 k-points, 320-point k-mesh for the optics, 69 bands, k·p interpolation between the k-points): 28 s on 4 vCPUs (AMD EPYC)."]}}